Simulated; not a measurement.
{"formula": "Ta5Nb4Ir", "space_group": "P4/mmm", "property": "orbital make-up of the electronic states", "method": {"name": "r²SCAN, with Löwdin's projections of the states", "program": "our DFT code", "known_error": "In our tests on 61 crystals, our DFT code and VASP agreed within 0.05 eV on a centre and 1 point on a share nine times in ten, but another choice of orbitals often changes a share by 10 to 60% of itself, and typically moves a centre by 0.1 eV, or by 0.3 for an early metal's d and 0.7 for a metal's p."}, "notes": ["Our DFT code projects the states on free atoms' orbitals, made orthogonal by Löwdin's method, and our own script averages over energy, so counts and shares are approximate.", "A shell's centre is the mean energy of the middle 80% of its filled states, over all its element's atoms, and its marks are the means around their 10% and 90% points. Its count includes its share of the bonds, so a formally empty shell has one too.", "Energies are from the Fermi level, and states are counted down to −12 eV, or −17 for Ta 5d and Nb 4d. A shell may have gaps between its marks, so its centre is a mean and needn't be a level. Weight in a distant band can pull a mark far out, and the centre too.", "Densities of states are of both spins, and are converged to about 5%, except beside narrow peaks and in dips. Those at the Fermi level are averaged over about 0.1 eV, so beside a steep edge they take in its tail.", "The rest of the states lies in shells that aren't named, such as most elements' outer s, or in no orbital, as between the atoms. Most metals' empty p shells aren't projected on, so their neighbours' counts and shares take in part of that weight.", "These states are calculated without spin–orbit coupling, which would split Ir 5d and Ta 5d."], "structure": {"cell": {"a": 3.282, "c": 16.341}, "sites": [["Ta", "1a", 0, 0, 0], ["Ta", "2g", 0, 0, 0.2055], ["Ta", "2g", 0, 0, 0.4052], ["Nb", "2h", 0.5, 0.5, 0.1016], ["Nb", "2h", 0.5, 0.5, 0.3048], ["Ir", "1d", 0.5, 0.5, 0.5]], "relaxed_in": "r²SCAN", "starting_structure": "a calculated one from the Alexandria database"}, "values": {"filled_shells": {"Ta 5d": {"electrons_per_atom": 3.9, "centre_eV": -1.96, "lower_mark_eV": -4.3, "upper_mark_eV": -0.4}, "Nb 4d": {"electrons_per_atom": 4.3, "centre_eV": -1.76, "lower_mark_eV": -3.7, "upper_mark_eV": -0.4}, "Ir 5d": {"electrons_per_atom": 7.9, "centre_eV": -3.71, "lower_mark_eV": -5.3, "upper_mark_eV": -1.2}}, "states_at_the_fermi_level_per_eV_per_atom": 1.1, "mean_states_per_eV_per_atom_in_ranges_from_the_fermi_level": {"−1.5 to 0 eV": 1.28, "−0.3 to 0 eV": 1.25, "0 to 0.3 eV": 0.88, "0 to 1.5 eV": 0.73}, "shares_at_the_fermi_level_percent": {"Ta 5d": 41, "Nb 4d": 39, "Ir 5d": 5, "the rest": 14}, "states_at_the_fermi_level_per_eV_per_atom_of_its_element": {"Ta 5d": 0.91, "Nb 4d": 1.08, "Ir 5d": 0.57}}, "ground_state": {"method": "r²SCAN", "program": "our DFT code", "energy_above_hull_meV_per_atom": 75, "magnetic_order": "none"}, "notes_on_the_results": {"notes": ["Within 1.5 eV of the Fermi level the density of states, per eV and atom and averaged over about 0.1 eV, is highest (1.56) at the lower end of that range. Within 1.5 eV of the Fermi level it is lowest (0.49) at the upper end of that range."]}, "run_times": {"this_property": ["Our DFT code, r²SCAN single point with density of states (10 atoms, 363 k-points, 1,600-point k-mesh for the density of states): 19 s on 16 vCPUs (AMD EPYC)."]}}